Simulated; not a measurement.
{"formula": "YZr3Ir2", "space_group": "Pmc2_1", "property": "surface energy and work function", "of": {"face": "(0 0 1)", "terminations": ["half a plane of Zr, with Y at 0.13 Å beneath it as cut", "half a plane of Zr, with Zr at 0.94 Å and Ir at 1.60 Å beneath it as cut"]}, "method": {"name": "r²SCAN on a slab", "program": "dft", "known_error": "In our r²SCAN tests, work functions were 0.2 eV too low on average and up to 0.7 (37 faces of 16 crystals), and five elements' mean surface energies within 21% of measurement; compounds' are untested."}, "notes": ["The surface stress is rough: in our test on one face of a metal, it went from 0.8 to 1.9 N/m with the mesh and the thickness.", "The cut leaves half of one plane on each side, and a face that ends in a whole plane can have very different values.", "The cut breaks 16.0 Zr–Zr (3.19 to 3.64 Å), 12.0 Zr–Ir (2.67 to 3.39 Å), 10.7 Y–Zr (3.23 to 3.68 Å), 5.3 Y–Ir (3.03 Å) and 2.7 Y–Y (3.62 Å) bonds per nm², for the two new faces together.", "The slab's two sides differ, so its energy and stress are their means, and any pair of numbers is in the order of the terminations.", "The slab is bare and stoichiometric. A learned potential (PET-OMat) chose its cut and starting positions, from which r²SCAN relaxed it, with its middle held. A reconstruction may have been missed, and no other thickness was tried.", "The values leave out spin–orbit coupling."], "structure": {"cell": {"a": 4.561, "b": 8.225, "c": 6.841}, "sites": [["Y", "2a", 0, 0.0722, 0], ["Zr", "2a", 0, 0.3373, 0.363], ["Zr", "2b", 0.5, 0.1741, 0.6559], ["Zr", "2b", 0.5, 0.4238, 0.019], ["Ir", "2a", 0, 0.3421, 0.753], ["Ir", "2b", 0.5, 0.172, 0.2661]], "relaxed_in": "r²SCAN", "starting_structure": "a calculated one from the Alexandria database", "slab": {"atoms": 48, "thickness_A": 13.7, "surface_cell": {"a": 8.22, "b": 9.12, "gamma": 90.0}}}, "values": {"mean_surface_energy_J_per_m2": 1.75, "work_function_eV": [2.75, 3.16], "mean_tensile_surface_stress_averaged_over_directions_N_per_m": 2.8, "outer_atoms_move_out_from_slab_middle_A": [{"Zr": -0.5}, {"Zr": -0.52}]}, "ground_state": {"method": "r²SCAN", "program": "dft", "energy_above_hull_meV_per_atom": 19, "magnetic_order": "none"}, "notes_on_the_results": {"notes": ["Relaxing forms new Zr–Ir bonds of 2.86 Å in place of severed ones.", "Another cut of this face gives 1.76 J/m², as the mean of its two sides."]}, "run_times": {"this_property": ["The learned potential PET-OMat, first guess at the structure, which DFT may not use (12 atoms): 8 s on 4 vCPUs (Intel Xeon).", "The learned potential PET-OMat, screening and relaxations of candidate slabs, 3 runs (at most 112 atoms): from 86 s (1 face) to 3.4 min (13 faces) on 16 vCPUs, summing to 6.4 min.", "r²SCAN relaxation in a fixed cell (24 atoms, 48 k-points, cell with vacuum, 6 steps): 1.7 min on 16 vCPUs (Intel Xeon).", "r²SCAN single point, 2 runs: 2.2 min (12 atoms, 768 k-points) and 2.5 min (24 atoms, 96 k-points, cell with vacuum) on 4 vCPUs.", "r²SCAN relaxation in a fixed cell, 4 runs (cell with vacuum): from 1.9 min (48 atoms, 20 k-points, 7 steps) to 5.8 min (48 atoms, 16 k-points, 6 steps) on 16 vCPUs, summing to 12 min.", "r²SCAN single point, 8 runs: from 24 s (12 atoms, 840 k-points) to 1.7 min (48 atoms, 36 k-points, cell with vacuum) on 16 vCPUs, summing to 8.5 min.", "Together these used 8.0 vCPU-hours.", "These runs were for 5 cuts of its faces together."]}}